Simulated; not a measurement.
{"formula": "Ga2AsP", "space_group": "P-4m2", "property": "Bader charges", "method": {"name": "r²SCAN, with Bader's analysis of the density", "program": "our DFT code", "known_error": "In our tests on over 100 crystals, our DFT code's and VASP's mean charges of an element differed by 0.01 e in the median, and by about 0.3 e at most, in perchlorates, where our DFT code's match a calculation with all the electrons."}, "notes": ["A Bader charge is not an oxidation state: in a salt it's usually smaller, and in an alloy it also counts how the atoms share the space.", "Our own script averages the atoms' charges, and gives any maximum of the density on a bond between two like atoms of a non-metal or metalloid to those atoms.", "The remaining notes are on the crystal's structure and ground state.", "The gap in r²SCAN is typically 20 to 30% too narrow, by our tests."], "structure": {"cell": {"a": 3.929, "c": 5.559}, "sites": [["Ga", "2g", 0, 0.5, 0.2585], ["As", "1a", 0, 0, 0], ["P", "1c", 0.5, 0.5, 0.5]], "relaxed_in": "r²SCAN", "starting_structure": "an ordered model of a disordered alloy, made by putting other elements into a structure from the Materials Project or the Crystallography Open Database and relaxing it with the learned potential PET-OMat"}, "values": {"mean_charges_e": {"Ga": 0.84, "As": -0.78, "P": -0.9}, "mean_basin_volumes_Å3": {"Ga": 15.7, "As": 28.1, "P": 26.4}}, "ground_state": {"method": "r²SCAN", "program": "our DFT code", "energy_above_hull_meV_per_atom": 8, "magnetic_order": "none"}, "run_times": {"this_property": ["Our DFT code, r²SCAN single point with Bader charges (4 atoms, 490 k-points): 7 s on 4 vCPUs (AMD EPYC)."]}}